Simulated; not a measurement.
{"formula": "Ir3Ge7", "space_group": "Im-3m", "property": "core-level shift in X-ray photoemission", "of": {"line": "Ir 4f", "reference": "iridium, in space group 225"}, "method": {"name": "r²SCAN without spin–orbit coupling, with a core electron lifted to the Fermi level on one atom in a supercell of 40 atoms, and the valence electrons relaxed (ΔSCF). Our own script subtracts the reference crystal's result", "program": "VASP 6.6.1", "known_error": "In our tests on 43 lines of metals it missed the measured shifts by 0.3 eV on average, and Pd's and Pt's in intermetallics were about 0.6 too high."}, "notes": ["A positive shift is a higher binding energy than the reference's. The initial-state part is from the level's depth in the ground state, and the screening part is positive where the hole is screened less well than in the reference. Satellites, vibrations and surfaces are left out.", "The level's depth is from the crystal's own cell, and the screening part from two runs of the supercell with the same settings, with the hole and without. There the hole's atom is a species of its own, and the others may have softer PAW files.", "The reference was calculated at its measured structure."], "structure": {"cell": {"a": 8.704}, "sites": [["Ir", "12e", 0.3398, 0, 0], ["Ge", "12d", 0.25, 0, 0.5], ["Ge", "16f", 0.1673, 0.1673, 0.1673]], "relaxed_in": "r²SCAN", "starting_structure": "a calculated one from the Materials Project"}, "values": {"binding_energy_from_the_fermi_level_eV": 61.11, "binding_energy_shift_eV": 0.31, "initial_state_part_eV": -0.04, "screening_part_eV": 0.35, "counted_from": "the Fermi level", "reference_counted_from": "the Fermi level"}, "ground_state": {"method": "r²SCAN", "program": "our DFT code", "energy_above_hull_meV_per_atom": 10, "magnetic_order": "none"}, "notes_on_the_results": {"notes": ["The remaining notes are on the crystal's structure and ground state.", "Spin–orbit coupling takes the ground state's density of states at the Fermi level from 0.07 to 0.13 per eV per atom."]}, "run_times": {"this_property": ["VASP, r²SCAN ground state with its core levels, 2 runs: 13 s (1 atom, 24×24×24 k-mesh) and 9.3 min (20 atoms, 7×7×7 k-mesh) on 16 vCPUs.", "VASP, r²SCAN ΔSCF core-level binding energy from a ground state and a core-hole run, 2 runs: 4.0 min (27 atoms, 4×4×4 k-mesh) and 6.0 min (40 atoms, 32 k-points) on 16 vCPUs.", "Together these used 5.2 vCPU-hours.", "Its runs, timed or not, include those on its reference."]}}